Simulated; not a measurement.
{"formula": "ZnGa2GeN4", "space_group": "I-42m", "property": "point defect", "of": {"defect": "Ga on Ge's site"}, "method": {"name": "r²SCAN supercell at one k-point, searched from several starting structures in PBEsol, corrected for its size, and set against HSE06's band edges", "program": "VASP 6.6.1, with our DFT code for the band edges and the permittivity, and pydefect 0.10.1 for the correction", "known_error": "This sort of defect wasn't checked systematically, but donors' levels deeper than 0.1 eV were 0.4 eV from measured ones on average, and anion vacancies' 0.6 eV, and localised holes were up to 0.8 eV too deep; formation energies were 0.5 eV off for Schottky and Frenkel pairs, nearly all in halides, and a like calculation of neutral oxygen vacancies was 0.8 eV off."}, "notes": ["Charges from +1 to −1 were calculated, in a supercell of 80 atoms whose images lie 10.0 Å apart. There, at one mean-value k-point, away from Γ, VASP relaxed nine defect structures with PBEsol, and then, with r²SCAN, the best at each charge that the defect held. A relaxation stops, often at its first step in the second functional, once it is predicted to gain under 4 meV more in the first or 8 meV in the second, and that gain is counted. One that runs out of steps may have up to 50 meV left. The size correction (after Kumagai and Oba) uses a static permittivity of 9.9 to 10.1 by axis.", "The remaining notes are on the crystal's structure and ground state.", "The gap in r²SCAN is typically 20 to 30% too narrow, by our tests."], "caution": "Some of these results are doubtful; see the notes after them.", "structure": {"cell": {"a": 4.524, "c": 8.867}, "sites": [["Zn", "2a", 0, 0, 0], ["Ga", "4d", 0, 0.5, 0.25], ["Ge", "2b", 0, 0, 0.5], ["N", "8i", 0.234, 0.234, 0.3748]], "relaxed_in": "r²SCAN", "starting_structure": "a calculated one from the Alexandria database"}, "values": {"host_band_gap_eV": 2.99, "stable_charges": [0, -1], "further_charges_may_be_stable": true, "transition_levels": [{"charges": "0/-1", "above_valence_band_eV": 0.43, "below_conduction_band_eV": 2.56}], "formation_energy_with_fermi_level_at_valence_band_top_eV": {"+1": 2.75, "0": 2.33, "-1": 2.76}, "formation_energy_with_fermi_level_in_mid_gap_eV": 1.26, "growth_for_these_energies": {"chemical_potentials_from_elements_at_0_K_eV": {"Ga": -0.63, "Ge": 0.0}, "in_equilibrium_with": ["the phases into which the crystal would decompose, in its place", "elemental Ge", "elemental Zn", "solid GaN from the Materials Project", "solid ZnGeN₂ from the Materials Project"]}, "unpaired_electrons": {"0": 1, "-1": 0}}, "ground_state": {"method": "r²SCAN", "program": "our DFT code", "energy_above_hull_meV_per_atom": 6, "magnetic_order": "none"}, "notes_on_the_results": {"notes": ["Aligned by the mean electrostatic potential, HSE06's valence-band top lies 0.61 eV below r²SCAN's, and its conduction-band bottom 0.28 eV above r²SCAN's, whose gap is 2.11 eV with the supercell's settings. Unless it is said below, a deep level stays put while those edges move, so its depth changes by that edge's shift.", "At the level (0/−1) the hole is localised on a pair of N that were 3.12 Å apart, though it is at the point of spreading. Its energy is taken from the orbital that it empties, in the distorted cell with that orbital filled, since r²SCAN would spread it out, and moves with the valence-band top from r²SCAN to HSE06. In our tests holes that spread this far over their neighbours came out 0.2 to 0.3 eV too deep in a cell of the usual size. It isn't known whether the defect can turn positive, since no starting structure put a second hole into the first one's distortion.", "At a charge of −1, it has 4 N at 1.94 Å, where Ge had 4 N at 1.86 Å. At a charge of 0 the defect has the localised hole. It is shared by two N, which close from 3.12 to 2.98 Å and hold 24% and 17% of its orbital.", "At a charge of +1 it or the atoms near it can rearrange, but the best such structure that was found misses being stable by 0.42 eV where it comes nearest: it has 4 N at 1.85 to 1.93 Å, where Ge had 4 N at 1.86 Å, and lies 0.3 Å off the site, and 2 N atoms have moved 0.8 Å off their sites, and two N have formed a bond of 1.59 Å.", "By these energies the crystal can't form from N₂ at 1000 K and 1 bar (−1.03 eV for N), so, of the growths that its competing phases allow, the one that needs the least of that gas is taken, whether or not it is the best. These energies put the crystal 6 meV per atom above its competing phases of other formulas, which is within the functional's error, so it is taken as level with them, which narrows the chemical potentials' range or fixes them.", "The following capture's numbers are only for information, and aren't settled, since the carrier is loosely trapped, and in GaN such a one's emission came out 0.8 eV too low. At a charge of 0 the defect can capture an electron from the conduction-band bottom, which frees 2.56 eV. The atoms then move, by 1.3 amu^½ Å in mass-weighted distance, and give 0.46 eV to phonons, so the emission peaks at 2.10 eV. Of that relaxation, 0.16 eV is the correction for the cell's size, mostly for the ions' polarisation beyond it. The motion and its forces are only those within the cell. By the forces that set off that motion, the phonons' mean energy is 56 meV, and so the Huang–Rhys factor is 8.2. That makes the band 0.38 eV wide at half its height in the cold, and 0.42 eV at 300 K. The two states' parabolas cross 2.4 eV up, which is the classical barrier to capture without light. Any error in HSE06's gap passes into these energies.", "With the Fermi level less than 0.23 eV below the conduction-band bottom its energy is below zero, so it would form until it had pushed the Fermi level back.", "Only the nearest neighbours are listed, so longer bonds may be left out. HSE06 often makes so wide a gap too narrow, by a few tenths of an eV or, in the widest, by over 2 eV, so levels may lie further from one edge or both than is given, and one just inside the true gap may be missed. The edges' error also passes into the formation energies of charged states, and of those with a shallow or localised carrier."]}, "run_times": {"this_property": ["Our DFT code, r²SCAN single point (8 atoms, 5×5×5 k-mesh): 7 s on 4 vCPUs (AMD EPYC).", "Our DFT code, HSE06 single point (8 atoms, 5×5×5 k-mesh): 13 s on 16 vCPUs (AMD EPYC).", "Our DFT code, r²SCAN single point with band energies (8 atoms, 245 k-points, bands at 4 k-points): 8 s on 4 vCPUs (AMD EPYC).", "Our DFT code, r²SCAN DFPT Γ-point phonons, permittivity and Born charges with their ground state (8 atoms, 147 k-points, further k-points of its own for the field's response): 83 s on 4 vCPUs (Intel Xeon Platinum 8488C).", "pydefect, finite-size charge corrections, 11 runs: 2 to 3 s each on 4 vCPUs, summing to 26 s.", "Its runs, timed or not, include those on the perfect crystal, and any on an element, but not those behind its hull of competing phases."]}}